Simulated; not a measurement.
{"formula": "Cs2CaMnF6", "space_group": "Fm-3m", "property": "Bader charges", "method": {"name": "r²SCAN+U (U = 1.7 eV on Mn), with Bader's analysis of the density", "program": "our DFT code", "known_error": "In our tests on over 100 crystals, our DFT code's and VASP's mean charges of an element differed by 0.01 e in the median, and by about 0.3 e at most, in perchlorates, where our DFT code's match a calculation with all the electrons."}, "notes": ["A Bader charge is not an oxidation state: in a salt it's usually smaller, and in an alloy it also counts how the atoms share the space.", "Our own script averages the atoms' charges, and gives any maximum of the density on a bond between two like atoms of a non-metal or metalloid to those atoms.", "The remaining notes are on the crystal's structure and ground state.", "In our tests on five chlorides and bromides, the gap in r²SCAN with a U was up to 1.5 eV too narrow. We have tested no fluoride, whose gap may be several eV too narrow.", "r²SCAN+U can choose the wrong magnetic order, or give one to a crystal that really has none."], "caution": "The crystal's structure or ground state is in some doubt; see the notes after the results.", "values": {"mean_charges_e": {"Cs": 0.91, "Ca": 1.67, "Mn": 1.65, "F": -0.85}, "mean_basin_volumes_Å3": {"Cs": 30.8, "Ca": 11.6, "Mn": 10.0, "F": 14.9}}, "structure": {"cell": {"a": 8.84}, "sites": [["Cs", "8c", 0.25, 0.25, 0.25], ["Ca", "4a", 0, 0, 0], ["Mn", "4b", 0.5, 0.5, 0.5], ["F", "24e", 0.2568, 0, 0]], "relaxed_in": "r²SCAN+U (U = 1.7 eV on Mn)", "starting_structure": "a guess, made by putting other elements into another crystal's structure, and relaxing or resizing it with learned potentials"}, "ground_state": {"method": "r²SCAN+U", "program": "our DFT code", "energy_above_hull_meV_per_atom": 0, "magnetic_order": "ferromagnetic", "kind_of_order_is_decided_in_this_method": false}, "notes_on_the_results": {"notes": ["The remaining notes are on the crystal's structure and ground state.", "The magnetic order is undecided, since the lowest states are too close to rank with confidence.", "The gap depends on the order: in r²SCAN+U and on the same k-points, another state, with opposed spins and no net moment, has a gap that is 0.26 eV wider."]}, "run_times": {"this_property": ["Our DFT code, r²SCAN+U single point with Bader charges (10 atoms, 6×6×6 k-mesh, spin-polarised): 14 s on 4 vCPUs (Intel Xeon)."]}}